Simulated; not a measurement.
{"formula": "LiVF4", "space_group": "P2_1/c", "property": "magnetic ground state among collinear orders", "method": {"name": "r²SCAN+U (U = 1 eV on V)", "program": "dft", "known_error": "On oxides and halides with a U in our tests, it told rightly whether a magnet has a net moment or is an antiferromagnet in 158 of 184, missed measured ordered moments by 0.3 μB on average, and gave an order to 10 of 11 that really have none. Its competing phases and elements may have used any of our builds. Put on one zero, their energies agreed within 0.13 meV per atom in nine of ten, but about one magnetic run in fifty ended in another state."}, "notes": ["The moments are spins alone, and a site's is that within a sphere whose radius is about 0.4 of its atom's shortest bond.", "In our tests on five chlorides and bromides, the gap in r²SCAN with a U was up to 1.5 eV too narrow. We have tested no fluoride, whose gap may be several eV too narrow."], "caution": "Some of these results are doubtful; see the notes after them.", "structure": {"cell": {"a": 5.476, "b": 4.656, "c": 5.581, "beta": 113.73}, "sites": [["Li", "2a", 0, 0, 0], ["V", "2d", 0.5, 0, 0.5], ["F", "4e", 0.1666, 0.1868, 0.3619], ["F", "4e", 0.3574, 0.7041, 0.6526]], "relaxed_in": "r²SCAN+U (U = 1 eV on V)", "starting_structure": "a calculated one from the Materials Project"}, "values": {"magnetic_order": "ferromagnetic", "kind_of_order_is_decided_in_this_method": false, "net_moment_μB_per_formula_unit": 2.0, "magnetisation_T": 0.36, "site_moments_μB": {"V": 1.51}, "list_of_orders": [{"order": "spins opposed in none of the V–V pairs at 3.63 Å, all at 5.48 Å and none at 5.58 Å", "energy_meV_per_magnetic_atom": 0.0}, {"order": "parallel spins", "energy_meV_per_magnetic_atom": 0}, {"order": "spins opposed in 1/4 of the V–V pairs at 3.63 Å, half at 5.48 Å and half at 5.58 Å", "energy_meV_per_magnetic_atom": 1.3}, {"order": "spins opposed in half of the V–V pairs at 3.63 Å, none at 5.48 Å and all at 5.58 Å", "energy_meV_per_magnetic_atom": 2.4}, {"order": "spins opposed in all of the V–V pairs at 3.63 Å, none at 5.48 Å and none at 5.58 Å", "energy_meV_per_magnetic_atom": 5.0}]}, "ground_state": {"method": "r²SCAN+U", "program": "dft", "energy_above_hull_meV_per_atom": 0}, "notes_on_the_results": {"notes": ["By their coarse meshes of k-points, the list's energies can be several meV off.", "The magnetic order is undecided, since the lowest states are too close to rank with confidence. One of them has opposed spins and no net moment, and the values are for another.", "This is the lowest state found from 12 collinear starts. The list's distances and energies, per V, are from rougher runs with fewer k-points, on the structure relaxed from parallel spins. With the full k-points, and relaxed only where that promised a gain, the best other state lies within 0.1 meV per V of it. In the rougher runs, an opposed order at +2.6 meV per V has a gap in r²SCAN+U that is 0.16 eV wider than parallel spins'. The list leaves out further states, from +2.4 up.", "The electrons with a U may settle in several states, and this is the lowest that a search found in this cell."]}}